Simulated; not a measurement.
{"formula": "Rb3NpF8", "space_group": "I4/mmm", "property": "band gap", "method": {"name": "HSE06, without phonons or spin–orbit coupling", "program": "dft", "known_error": "We have no test on such magnets, and in our tests on four magnetic dioxides of actinides HSE06 missed the measured gap by 0.3 eV on average."}, "notes": ["The least direct gap is taken within one spin.", "Spin–orbit coupling, which is left out, splits a partly filled f shell, and may change this gap markedly.", "Coordinates of k are in the reciprocal axes of the conventional cell.", "The remaining notes are on the crystal's structure and ground state.", "A partly filled 5f shell has several states in r²SCAN, and a calculation can end in one that is up to 0.1 eV per atom above the lowest, with another gap and another ranking of the magnetic orders.", "The ground state's moments on neptunium are the spins alone, without the orbital moments that spin–orbit coupling brings. The real moments on neptunium, and their order, may be quite different, or they may vanish.", "r²SCAN puts the filled 5f levels of neptunium too high and the empty ones too low, so the real gap may be much wider than r²SCAN's, as it was by 1.5 to 2 eV in our tests of three dioxides.", "r²SCAN can choose the wrong magnetic order, or give one to a crystal that really has none."], "caution": "Some of these results are doubtful; see the notes after them.", "values": {"band_gap_eV": 3.39, "gap_type": "indirect, but nearly direct", "valence_top_at": "zone-boundary point k = (0, 0, 1)", "conduction_bottom_at": "zone-boundary point k = (0.5, 0, 0.5)", "least_direct_gap_eV": 3.41, "least_direct_gap_at": "zone-boundary point k = (0, 0, 1)", "band_gap_with_spin_orbit_eV": null}, "structure": {"cell": {"a": 6.165, "c": 12.073}, "sites": [["Rb", "2a", 0, 0, 0], ["Rb", "4d", 0, 0.5, 0.25], ["Np", "2b", 0, 0, 0.5], ["F", "16m", 0.2057, 0.2057, 0.3957]], "relaxed_in": "r²SCAN", "starting_structure": "a calculated one from the Alexandria database"}, "ground_state": {"method": "r²SCAN", "program": "dft", "energy_above_hull_meV_per_atom": 0, "band_gap_eV": 0.9, "band_gap_with_spin_orbit_eV": 0.86, "magnetic_order": "ferromagnetic", "kind_of_order_is_decided_in_this_method": false}, "notes_on_the_results": {"notes": ["Both edges belong to the majority spin.", "HSE06's state is the lower of two that were found with the d or f orbitals filled differently, by 71 meV per atom.", "HSE06 with spin–orbit coupling isn't set up here for magnets. The change that the coupling makes in r²SCAN would leave a gap of 3.35 eV, but what it does to this partly filled shell there needn't hold in HSE06.", "The remaining notes are on the crystal's structure and ground state.", "The magnetic order is undecided, since the lowest states are too close to rank with confidence."]}, "run_times": {"this_property": ["HSE06 single point with band energies, 2 runs (12 atoms, 32 k-points, bands at 2 k-points, spin-polarised): 66 s to 1.8 min each on 16 vCPUs (Intel Xeon).", "PBEsol+U single point, 6 runs (12 atoms, 16 k-points, spin-polarised): 9 to 19 s each on 4 vCPUs (Intel Xeon), summing to 90 s.", "PBEsol+U search for the lowest filling of the orbitals (12 atoms, 16 k-points, spin-polarised, light settings): 72 s on 4 vCPUs (Intel Xeon).", "Together these used 57 vCPU-minutes."]}}